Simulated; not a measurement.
{"step": "N2H4* + Br* → NH2NH* + HBr*", "face": "Mo(111)", "about": "Part of a network of reactions for the thermal atomic layer deposition of Mo on itself. The slab was cut from the crystal at rev-vdW-DF2's lattice (a = 3.149 Å), and is 9.7 Å thick, with its lowest 50% of atoms held. In rev-vdW-DF2 its surface energy is 8% above that of the lowest face that was tried, (110). In rev-vdW-DF2's tests of this slab with Cl, CO and an adatom, a finer k-mesh than the energies' moved an energy of adsorption by up to 0.03 eV (1.5%), a wider cell (where the site was the same) by 0.010 eV (0.6%), and more held layers by 0.06 eV (3.7%), where the percentages are of those energies' mean size.", "method": "Plane-wave PAW DFT in our DFT code. rev-vdW-DF2 made the structures and vibrations, from starts that learned potentials proposed, and r²SCAN+rVV10, optB88-vdW and RPBE are single points on those structures. optB88-vdW is close kin to rev-vdW-DF2, so their agreement shows little, and RPBE has no dispersion, so it binds large fragments too weakly. A star marks what is adsorbed. Each fragment is alone in its cell on a clean face, where a film that grows is crowded and rough. Energies are electronic, with no zero-point energy unless they say so. The slab is Mo84, with its lowest 42 atoms held, in a cell of 1.20 nm² by 27.5 Å, with a dipole correction. Its k-mesh is 2×2 shifted for structures and 3×3 shifted for energies, which are extrapolated from a Gaussian smearing of 0.2 eV. Each energy had a search for lower electronic states. rev-vdW-DF2's also tested for a magnet, and the other methods have spin only where it found one. Wavenumbers are with the slab held still, so by the reduced mass the stretch of a bond to one of its atoms is too low, by up to about half where that atom is much the lighter. Reactants and products are each at their lowest found, and apart, from runs that aren't among those timed here. Atoms count as bonded within 1.22 times the sum of their covalent radii plus 0.1 Å, and hollows of different stacking aren't told apart.", "search": "The learned potential PET-MAD began 36 scans and 80 guesses with the bonds half made, and refined the lowest, which it also tried at 24 other places. Another learned potential climbed from 32 copies of the lowest tops. DFT tried 3 of the lowest paths, and a lower one may exist. Moves between sites and conformers are taken to be faster than the step. One calculator jumped between all these structures, which is the likely cause of any warning on its trajectory's energy.", "known_errors": ["Against 15 barriers of small molecules on Ru, Rh, Ir and NiAl, derived from measurements (three are those of functionals that match molecular beams, one of them RPBE), the mean absolute error was 0.41 eV (46% of the mean size) in rev-vdW-DF2, 0.50 (55%) in r²SCAN+rVV10, 0.35 (39%) in optB88-vdW and 0.16 (18%) in RPBE. On average rev-vdW-DF2 put the 7 from the gas 0.56 eV (77%) too low, the 5 splittings on the surface 0.29 eV (31%) too low and the 3 recombinations 0.28 eV (22%) too high. In rev-vdW-DF2, 29 differences between them of over 0.2 eV (0.87 on average) were 58% off, and 86% had the right sign. So rev-vdW-DF2 missed our pass mark (0.2 eV and 25%, with differences under 50% off and 85% right in sign). RPBE met it. Trends between faces are barely tested. No measured case had a halogen, a precursor or a large ligand, or was on Mo or a silicide.", "A random 162 steps were searched again on PET-MAD alone, about three times as hard and from another seed. In rev-vdW-DF2 its top was over 0.1 eV lower (about 14% of a typical barrier) in 24, and that much higher in 11. Only 10 of the lower ones were converged saddles that lead to the products, and those were at most 0.5 eV lower.", "As a test of the program alone, VASP made r²SCAN+rVV10 single points on the same structures for 1099 steps of smaller fragments without spin. Its barriers differed from our DFT code's by a mean 0.004 eV (0.6% of their mean size), and by at most 0.03."], "outcome": "The top is a saddle that was converged on DFT's forces, with a negative curvature along its mode. DFT relaxations from its two sides gave the structures before and after it. Those could stop at 0.05 eV/Å, so either may be a shelf and no true minimum.", "top_above_the_reactants_eV": {"rev-vdW-DF2": 1.56, "r²SCAN+rVV10": 1.71, "optB88-vdW": 1.55, "RPBE": 1.56, "range": "0.16 eV, 10% of their mean size (0.16 eV without RPBE)"}, "reaction_energy_eV": {"rev-vdW-DF2": 1.34, "r²SCAN+rVV10": 1.51, "optB88-vdW": 1.34, "RPBE": 1.3, "range": "0.21 eV, 15% of their mean size (0.17 eV without RPBE)", "signs": "agree"}, "rates": {"about": "By transition-state theory, at kT/h over the highest in free energy of the top and the two sides, with no tunnelling, diffusion or count of equivalent paths. Where two fragments meet, a constant is per site, and is to be multiplied by both coverages. The adsorbate's atoms vibrate harmonically on a rigid slab, with imaginary modes and those under 50 cm⁻¹ raised to that, which understates the entropy of what is loosely bound.", "°C": [200, 300, 400], "forward": {"rev-vdW-DF2_zero_point_change_to_the_top_eV": -0.18, "rev-vdW-DF2_prefactor_over_the_top_at_300_°C_per_s": "1.2e+13", "log10_rate_constant_per_s": {"rev-vdW-DF2": [-1.7, 0.9, 2.8], "r²SCAN+rVV10": [-3.4, -0.4, 1.6], "optB88-vdW": [-1.7, 1.0, 2.9], "RPBE": [-1.8, 0.9, 2.7], "range": [1.7, 1.4, 1.3], "range_without_RPBE": [1.7, 1.4, 1.3]}}, "backward": {"rev-vdW-DF2_zero_point_change_to_the_top_eV": -0.02, "rev-vdW-DF2_prefactor_over_the_top_at_300_°C_per_s": "6.9e+12", "log10_rate_constant_per_s": {"rev-vdW-DF2": [10.8, 11.2, 11.4], "r²SCAN+rVV10": [10.9, 11.2, 11.5], "optB88-vdW": [10.8, 11.2, 11.5], "RPBE": [10.3, 10.7, 11.1], "range": [0.6, 0.5, 0.4], "range_without_RPBE": [0.1, 0.0, 0.1]}}}, "in_rev-vdW-DF2": {"apart": {"N2H4*": "N to 1 Mo (×2)", "Br*": "Br to 3 Mo", "HBr*": "Br to 1 Mo", "NH2NH*": "N to 2 Mo; N to 1 Mo"}, "along_the_path": {"before": {"eV_against_the_top_on_the_structures_mesh": -1.35, "parting_N1–H3_Å": 1.04, "forming_H3–Br7_Å": 2.53, "bonded": "N to 1 Mo (×2); Br to 1 Mo"}, "top": {"eV_against_the_top_on_the_structures_mesh": 0.0, "parting_N1–H3_Å": 2.13, "forming_H3–Br7_Å": 1.47, "bonded": "N to 2 Mo; N to 1 Mo; Br to 1 Mo"}, "after": {"eV_against_the_top_on_the_structures_mesh": -0.21, "parting_N1–H3_Å": 3.44, "forming_H3–Br7_Å": 1.5, "bonded": "N to 2 Mo; N to 1 Mo; Br to 1 Mo"}}, "at_the_top": {"bonds_to_the_slab_Å": {"N1–Mo(s)": [2.2, 2.26], "N4–Mo(s)": [2.3], "Br7–Mo(s)": [2.86]}, "own_bonds_Å": {"N1–H2": 1.03, "N1–N4": 1.49, "N4–H5": 1.03, "N4–H6": 1.03, "H3–Br7": 1.47}, "bader_charge_e": -0.58, "bader_charges_e": {"N1": -0.84, "H2": 0.34, "H3": 0.15, "N4": -0.76, "H5": 0.37, "H6": 0.35, "Br7": -0.2}, "work_function_eV": {"clean": 4.27, "with_it": 3.56}, "d_band_centre_of_the_bonded_atoms_when_clean_eV": -0.13, "largest_move_of_a_slab_atom_Å": 0.13, "wavenumbers_cm-1": "423i 20 55 72 100 200 282 312 358 393 465 630 819 1082 1136 1337 1515 2137 3214 3304 3333", "structure_Å": "N1 0.00 0.00 1.39; H2 0.50 0.64 2.03; H3 -1.51 0.55 2.79; N4 0.36 -1.38 1.79; H5 -0.51 -1.93 1.82; H6 0.77 -1.38 2.74; Br7 -2.88 1.09 2.70; Mo(s) 0.73 0.15 -0.67; Mo(s) -1.78 0.55 0.12; Mo(s) 1.55 -2.34 0.07"}}, "run_times": ["a search for a fragment's poses with the learned potential PET-MAD (90 atoms): 214 s on 16 vCPUs (Intel Xeon).", "a search for a step's saddles with the learned potential PET-MAD (91 atoms): 2,028 s on 16 vCPUs (AMD EPYC).", "rev-vdW-DF2 search for a saddle and its ends in our DFT code, with the learned potential PET-MAD choosing the steps, 2 runs (91 atoms): 881 to 5,963 s each on 16 vCPUs (AMD EPYC, Intel Xeon).", "rev-vdW-DF2 relaxation of a slab in our DFT code (84 atoms): 71 s on 16 vCPUs (Intel Xeon).", "rev-vdW-DF2 single point on a slab in our DFT code, with a search for lower electronic states, 3 runs (84 to 91 atoms): 73 to 3,069 s each on 16 vCPUs (AMD EPYC, Intel Xeon).", "r²SCAN+rVV10 single point on a slab in our DFT code, with a search for lower electronic states, 2 runs (84 to 91 atoms): 182 to 220 s each on 16 vCPUs (AMD EPYC).", "optB88-vdW single point on a slab in our DFT code, with a search for lower electronic states, 2 runs (84 to 91 atoms): 70 to 120 s each on 16 vCPUs (AMD EPYC).", "RPBE single point on a slab in our DFT code, with a search for lower electronic states, 2 runs (84 to 91 atoms): 80 to 83 s each on 16 vCPUs (AMD EPYC).", "searches for saddles and their ends with a learned potential, and not DFT (91 atoms): 34 s on one shared H100.", "rev-vdW-DF2 force constants of an adsorbate by finite differences in our DFT code, 2 runs (91 atoms): 353 to 998 s each on 16 vCPUs (AMD EPYC, Intel Xeon)."]}